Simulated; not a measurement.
{"formula": "Rb6InP3S14", "space_group": "C2/c", "property": "effective masses", "method": {"name": "r²SCAN+rVV10 without spin–orbit coupling or phonons, as the bare bands' conductivity masses, averaged over each edge's carriers at 300 K", "program": "The DFT code and BoltzTraP2 26.3.1"}, "notes": ["A carrier's mass is the harmonic mean over directions.", "The distance to the next band is the least at one k-point, among the states within 0.1 eV of the edge.", "A density-of-states mass gives the effective density of states at 300 K, and can lie under the conductivity mass where a band isn't parabolic.", "Coordinates of k are in the reciprocal axes of the conventional cell.", "The remaining notes are on the crystal's structure and ground state.", "The gap in r²SCAN+rVV10 is typically 20 to 30% too narrow, by our tests."], "caution": "Some of these results are doubtful; see the notes after them.", "values": {"electron_mass_mₑ": 6.8, "electron_masses_by_direction_mₑ": {"at 2° from c": 3.9, "at 2° from the normal to the bc plane": 10, "along b": 12}, "electron_density_of_states_mass_mₑ": 5.1, "effective_density_of_conduction_states_at_300_K_per_cm3": 2.9e+20, "conduction_bottom_at": "near k = (0, 0.12, 0)", "distance_to_the_next_conduction_band_eV": 0.0, "hole_mass_mₑ": 4.5, "hole_masses_by_direction_mₑ": {"along c": 2.0, "normal to the bc plane": 7.4, "along b": 21}, "hole_density_of_states_mass_mₑ": 4.1, "effective_density_of_valence_states_at_300_K_per_cm3": 2.1e+20, "valence_top_at": "near k = (0, 0.12, 0)", "distance_to_the_next_valence_band_eV": 0.05}, "structure": {"cell": {"a": 19.552, "b": 10.961, "c": 12.952, "beta": 107.24}, "sites": [["Rb", "8f", 0.0932, 0.118, 0.0877], ["Rb", "8f", 0.1171, 0.3183, 0.4891], ["Rb", "8f", 0.215, 0.1143, 0.852], ["In", "4e", 0, 0.632, 0.25], ["P", "4e", 0, 0.943, 0.25], ["P", "8f", 0.1938, 0.4678, 0.8294], ["S", "8f", 0.0435, 0.1756, 0.66], ["S", "8f", 0.0428, 0.4803, 0.1288], ["S", "8f", 0.075, 0.0473, 0.3519], ["S", "8f", 0.1257, 0.3921, 0.239], ["S", "8f", 0.1302, 0.3747, 0.9052], ["S", "8f", 0.2325, 0.3621, 0.7343], ["S", "8f", 0.233, 0.0707, 0.5667]], "relaxed_in": "r²SCAN+rVV10", "starting_structure": "a measured one from the Crystallography Open Database"}, "ground_state": {"method": "r²SCAN+rVV10", "program": "dft", "energy_above_hull_meV_per_atom": 0, "magnetic_order": "none"}, "notes_on_the_results": {"on_the_method": {"known_error": "We have no test on bands as narrow as its electrons' and holes', whose masses depend strongly on the functional, and whose real carriers often hop as small polarons."}}, "run_times": {"this_property": ["r²SCAN+rVV10 single point with band energies, 7 runs (48 atoms, 15 k-points): from 13 s (bands at 1 k-point) to 4.4 min (bands at 320 k-points) on 16 vCPUs, summing to 13 min.", "BoltzTraP2, band interpolation and Boltzmann transport (48 atoms, 9 bands, 315 irreducible k-points): 6 s on 4 vCPUs (AMD EPYC).", "Together these used 3.5 vCPU-hours."]}}